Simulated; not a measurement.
{"formula": "BaPuO2", "space_group": "R-3m", "property": "optical response and colour of a metal", "method": {"name": "r²SCAN+U (U = 1 eV on Pu)", "program": "dft", "known_error": "In our tests on 21 metals, its reflectance near 633 nm missed the measured one by 4 percentage points in the median, but by 19 to 28 in copper, TiN and AuAl₂, and in an earlier test by 38 in VN."}, "notes": ["The spectrum is that of independent particles, without local fields or spin–orbit coupling. The free electrons' damping isn't calculated, but taken as 0.1 eV. The transitions between bands are smeared by 0.1 eV, and their lifetimes, which would smooth peaks and dips, are left out.", "A reflectance is a flat surface's at normal incidence, and the colour is that of its mirror reflection in daylight. They and ε are means over polarisations. The film is free-standing and has that mean ε, and the sunlight is AM1.5G. The sphere is far smaller than the wavelength, and a value for a range is a mean over photon energy.", "The lowest plasmon is taken as the first energy at which ε₁ rises through zero with an ε₂ under 2, or under 5 if that zero is sharp.", "The remaining notes are on the crystal's structure and ground state.", "The ground state's moments on plutonium are the spins alone, without the orbital moments that spin–orbit coupling brings. The real moments on plutonium, and their order, may be quite different, and in many such metals they vanish.", "r²SCAN+U can choose the wrong magnetic order, or give one to a crystal that really has none."], "caution": "The crystal's structure or ground state is in some doubt; see the notes after the results.", "structure": {"cell": {"a": 3.671, "c": 18.54}, "sites": [["Ba", "3a", 0, 0, 0], ["Pu", "3b", 0, 0, 0.5], ["O", "6c", 0, 0, 0.2311]], "relaxed_in": "r²SCAN+U (U = 1 eV on Pu)", "starting_structure": "a calculated one from the Alexandria database"}, "values": {"unscreened_plasma_energy_of_free_electrons_eV": 3.33, "polarisation_of_plasmon_and_onset": "across c", "lowest_plasmon_eV": null, "interband_onset_eV": null, "reflectance_percent": {"450 nm": 19, "550 nm": 28, "633 nm": 40, "650 nm": 42}, "permittivity_at_633_nm": {"ε1": -1.5, "ε2": 4.4}, "interband_ε2": {"0.5 eV": 26, "0.75 eV": 18, "1 eV": 13, "1.25 eV": 9.9, "1.5 eV": 8.9, "2 eV": 4.2, "3 eV": 2.3, "5 eV": 1.8}, "plasmonic_quality_−ε1/ε2_at_633_nm": 0.35, "colour_CIELAB": {"L*": 61, "a*": 9, "b*": 18, "C*": 21}, "sunlight_absorbed_by_an_opaque_piece_percent": 55, "daylight_through_a_10_nm_film_percent": 69, "width_of_hyperbolic_range_eV": null, "absorption_of_a_small_sphere_in_water_um2_per_um3": {"400 to 700 nm": 34, "700 to 1350 nm": 17}, "mean_interband_ε2_from_800_to_2500_nm": 14}, "ground_state": {"method": "r²SCAN+U", "program": "dft", "energy_above_hull_meV_per_atom": 57, "magnetic_order": "antiferromagnetic"}, "notes_on_the_results": {"notes": ["The free electrons' plasma energy is 3.33 eV (3.7 across c and 2.4 along c). The plasmon is given for light polarised across c, where the crystal conducts best. That polarisation's ε₁ first rises through zero at 2.25 eV, but with an ε₂ of 3.2 that is too damped to count as a plasmon. With such a loss a zero counts only if its width is under a fifth of its energy, and this one's width is 1.02 eV. That polarisation has no plasmon up to 23 eV.", "Up to 8 eV, the mean ε₂ of the transitions between bands has a local peak of 26 at 0.5 eV. For light polarised across c, the ε₂ of the transitions between bands is already over 1 at 0.3 eV, the lowest energy that is looked at, so no onset is given.", "At 633 nm, by axis, ε is −0.59 + 4.1i across c and −3.4 + 4.9i along c. Depending on the polarisation, the reflectance runs from 29 to 49%, a contrast of 20 points.", "Between 0.5 and 5 eV, a small sphere of it in water absorbs with its most prominent peak at 2.16 eV, where its cross-section for each volume is 42 μm² per μm³ and ε is −1.5 + 4.4i for the polarisation that absorbs most. The sphere's plasmon needs ε₁ near −3.5 and a small ε₂.", "From 0.47 eV to 1.37 eV, ε₁ is negative for one polarisation and positive for another, and that is the widest of several such stretches. But to count as hyperbolic it has to be larger in size than ε₂ in both, and no such range is 0.05 eV wide. Within that stretch it comes nearest at 1.20 eV, where ε is −9.4 + 7.7i across c and 3.8 + 16i along c.", "These are the figures of the magnetic order that is given, and can change much with that order. The plasma energy and colour can be far off if the moments are false. Correlation, which makes the electrons of a narrow f band heavier, is left out, so the real plasma energies are probably lower. Its magnetic order, with its orbitals, has less symmetry than the structure, and so adds to any difference between polarisations. Domains, or warmth, would average that part out. r²SCAN+U misplaces the f levels of Pu, so the transitions from or to them are unreliable.", "The order of its spins splits polarisations that the structure makes alike, so its contrast between polarisations and any hyperbolic range may owe something to that order, and aren't given as values.", "The remaining notes are on the crystal's structure and ground state.", "An order of the f orbitals strains the crystal by up to 0.5%, which is averaged out in the structure that is given.", "The crystal comes out as a metal with its U, which suits insulators: a U favours moments, and an order of charges or orbitals that would open a gap can be missed."]}, "run_times": {"this_property": ["r²SCAN+U single point with independent-particle optics (8 atoms, 1,458 k-points, 77 empty bands, k·p interpolation between the k-points, spin-polarised): 1.7 h on 16 vCPUs (Intel Xeon)."]}}